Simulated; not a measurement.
{"formula": "V2O5", "space_group": "Pmmn", "property": "Seebeck coefficient against doping and temperature", "of": {"carriers": "holes"}, "method": {"name": "Boltzmann equation at a constant relaxation time, on r²SCAN's bands with spin–orbit coupling and without rVV10", "program": "The DFT code and BoltzTraP2 26.3.1", "known_error": "In our only tests with gaps over 1 eV in r²SCAN, on three oxides and TiCoSb, whose gaps reach 2.2 eV, it fell short of all 14 measured coefficients, typically by a third. Our checks add no k-points between the lines that a note describes, so a value can occasionally be off by several times what they show, above all where many bands cross near an edge, as in a supercell."}, "notes": ["Each mass is that of one parabolic band with as many holes and the same conductivity or Seebeck coefficient.", "The values without an axis are for grains of all orientations side by side.", "While one sign of carrier conducts, the coefficient depends on how the relaxation time changes with energy, and not on its length. The second set of values has scattering in proportion to the density of states, which in doped crystals missed measurements by more, nearly always falling short, and sometimes had the wrong sign.", "Doping only moves the Fermi level in the static crystal's bands, which is crude at 10²¹ per cm³. Phonon drag and polarons are left out, and whether the crystal can be so doped or so heated isn't calculated.", "The remaining notes are on the crystal's structure and ground state.", "A real form can lie above another if it is made at high pressure or temperature. DFT can also misrank two forms, as r²SCAN puts rutile above anatase, and hcp Co above bcc.", "In our tests on thirteen oxides of pentavalent V, the gap in r²SCAN was from 13% narrower than the measured one to 30% wider, and more often wider."], "caution": "Some of these results are doubtful; see the notes after them.", "values": {"net_doping_per_cm3": [1e+18, 1e+19, 1e+20, 1e+21], "seebeck_coefficient_microvolt_per_K": {"300 K": [702, 504, 308, 132], "600 K": [796, 597, 400, 211], "900 K": [847, 649, 451, 256]}, "seebeck_coefficient_with_scattering_by_density_of_states_microvolt_per_K": {"300 K": [661, 463, 266, 87], "600 K": [741, 543, 346, 158], "900 K": [794, 596, 398, 207]}, "seebeck_coefficient_by_axis_microvolt_per_K": {"a": {"300 K": [692, 494, 297, 114], "600 K": [776, 577, 380, 191], "900 K": [838, 639, 442, 251]}, "b": {"300 K": [744, 546, 356, 201], "600 K": [843, 645, 446, 247], "900 K": [869, 671, 472, 272]}, "c": {"300 K": [701, 503, 306, 129], "600 K": [794, 596, 398, 209], "900 K": [846, 647, 449, 255]}}, "conductivity_over_relaxation_time_1e18_per_ohm_m_s": {"300 K": [0.011, 0.11, 1.1, 10], "600 K": [0.0097, 0.097, 0.97, 9.3], "900 K": [0.0088, 0.088, 0.87, 8.5]}, "conductivity_over_relaxation_time_by_axis_1e18_per_ohm_m_s": {"a": {"300 K": [0.006, 0.06, 0.59, 5.3], "600 K": [0.0047, 0.047, 0.47, 4.3], "900 K": [0.004, 0.04, 0.39, 3.7]}, "b": {"300 K": [0.002, 0.02, 0.2, 2.4], "600 K": [0.0028, 0.028, 0.28, 3.0], "900 K": [0.0029, 0.029, 0.29, 3.0]}, "c": {"300 K": [0.024, 0.24, 2.4, 23], "600 K": [0.022, 0.22, 2.2, 21], "900 K": [0.019, 0.19, 1.9, 19]}}, "undoped_seebeck_coefficient_microvolt_per_K": {"900 K": 243}, "undoped_seebeck_coefficient_with_scattering_by_density_of_states_microvolt_per_K": {"900 K": -181}, "undoped_seebeck_coefficient_by_axis_microvolt_per_K": {"a": {"900 K": -631}, "b": {"900 K": null}, "c": {"900 K": 1078}}, "undoped_conductivity_over_relaxation_time_1e18_per_ohm_m_s": {"900 K": 3.6e-05}, "undoped_conductivity_over_relaxation_time_by_axis_1e18_per_ohm_m_s": {"a": {"900 K": 3.7e-05}, "b": {"900 K": null}, "c": {"900 K": 5.1e-05}}, "undoped_carriers_of_each_sign_per_cm3": {"900 K": 2300000000000000.0}, "fermi_level_below_the_valence_band_top_eV": {"300 K": [-0.15, -0.09, -0.03, 0.06], "600 K": [-0.35, -0.23, -0.11, 0.02], "900 K": [-0.58, -0.4, -0.22, -0.03]}, "conductivity_mass_in_electron_masses": {"300 K": [2.6, 2.6, 2.6, 2.8], "600 K": [2.9, 2.9, 2.9, 3.0], "900 K": [3.2, 3.2, 3.2, 3.3]}, "seebeck_mass_in_electron_masses": {"300 K": [5.0, 5.0, 5.0, 5.1], "600 K": [5.2, 5.2, 5.2, 5.3], "900 K": [5.2, 5.2, 5.2, 5.1]}, "highest_power_factor_over_relaxation_time_1e10_W_per_m_K2_s": {"300 K": 18, "600 K": 41, "900 K": 56}, "doping_at_that_power_factor_per_cm3": {"300 K": 1e+21, "600 K": 1e+21, "900 K": 1e+21}, "seebeck_coefficient_at_that_power_factor_microvolt_per_K": {"300 K": 132, "600 K": 211, "900 K": 256}, "gap_of_these_bands_eV": 2.05}, "structure": {"origin_choice": 2, "cell": {"a": 3.535, "b": 11.564, "c": 4.222}, "sites": [["V", "4e", 0.25, 0.1018, 0.1118], ["O", "2a", 0.25, 0.25, 0.0064], ["O", "4e", 0.25, 0.1032, 0.4852], ["O", "4e", 0.25, 0.5687, 0.9962]], "relaxed_in": "r²SCAN+rVV10", "starting_structure": "a calculated one from the Materials Project"}, "ground_state": {"method": "r²SCAN+rVV10", "program": "dft", "energy_above_hull_meV_per_atom": 13, "magnetic_order": "none"}, "notes_on_the_results": {"notes": ["The bands have a gap of 2.05 eV, against a gap of 2.05 eV without spin–orbit coupling.", "Within 0.3 eV of their top, the valence bands have maxima at the zone-boundary point k = (0.5, 0, 0.5) (one valley, shared by 2 bands), at the zone-boundary point k = (0.5, 0.5, 0.5) (one valley, shared by 2 bands, 0.06 eV lower) and at the zone-boundary point k = (0.5, 0, 0.5) (one valley, 0.23 eV lower). Here k is in the reciprocal axes of the conventional cell. Valleys with a barrier of under 15 meV between them count as one. Where two bands cross, the interpolation can make the crossing look like a valley.", "The sums count the calculated bands' states within 1.2 eV of the band edges, with BoltzTraP2's limit on the Fermi function's argument (fd._FD_XMAX) set to 60. For the second set, our script finds the mean squared velocity at each energy in bins of 0.005 meV, on up to eight randomly shifted k-meshes.", "BoltzTraP2 interpolated the bands from 684 k-points that symmetry leaves distinct, and misses further points near the edges by about 1 meV. The crystal's lattice planes lie up to 11.6 Å apart, so each k-point near a band edge was put on a line of 16 across the zone, at right angles to those planes. As a check, the sums were repeated with lines of half as many, and with a Fourier series that is smoother from one line to the next, each time with other random shifts. That changes the given tables of Seebeck coefficients and conductivities by 5% or less, with a coefficient's size taken as at least 86 μV/K and at most 500. Any that it changes by over 5%, or doesn't give, is null, as is an axis's coefficient wherever its conductivity is. So is any mass or power factor that rests on one, or itself changes by over 10%, or whose best doping isn't settled.", "The undoped values hang on the gap, and the coefficient above all on the assumption that electrons and holes have the same relaxation time. At 900 K the two sets disagree even in its sign, so the bands alone don't settle it. At 900 K they hold only for a perfect crystal, since a real one's defects can outnumber so few carriers. At 300 and 600 K so few carriers cross the gap that they aren't given.", "The highest power factor is sought among the dopings of 10¹⁷ to 10²¹ per cm³ that give the coefficient the carriers' own sign, and leave the Fermi level within 0.5 eV of the gap. At 300, 600 and 900 K it is still rising at one of those limits.", "The remaining notes are on the crystal's structure and ground state.", "The crystal's relaxation began in space group Pnma with 28 atoms in the primitive cell, and ended within 0.03 Å of the higher symmetry of space group Pmmn.", "The crystal lies 13 meV per atom above another structure of this formula, one from our own calculations in space group P4/n."]}, "run_times": {"this_property": ["r²SCAN single point, 2 runs (14 atoms): 6 s (48 k-points) and 12 s (224 k-points) on 4 vCPUs (AMD EPYC).", "r²SCAN single point with band energies (14 atoms, 48 k-points, bands at 97 k-points): 7 s on 16 vCPUs (AMD EPYC).", "r²SCAN single point with band energies, 2 runs (14 atoms, 48 k-points): 8 s (bands at 8 k-points) and 9 s (bands at 31 k-points) on 4 vCPUs (AMD EPYC).", "r²SCAN+SOC single point with band energies, 2 runs (14 atoms, 48 k-points): 15 s (bands at 56 k-points) and 24 s (bands at 135 k-points) on 16 vCPUs (AMD EPYC).", "r²SCAN+SOC single point with band energies, 3 runs (14 atoms, 48 k-points): from 43 s (bands at 180 k-points) to 2.3 min (bands at 179 k-points) on 16 vCPUs (Intel Xeon), summing to 4.2 min.", "BoltzTraP2, band interpolation and Boltzmann transport, 3 runs (14 atoms, 12 bands): from 28 s (380 irreducible k-points) to 41 s (684 irreducible k-points) on 4 vCPUs (Intel Xeon), summing to 1.8 min.", "BoltzTraP2, band interpolation and search for valleys (14 atoms, 12 bands, 151 irreducible k-points): 2 s on 4 vCPUs (AMD EPYC).", "Together these used 89 vCPU-minutes."]}}